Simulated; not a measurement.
{"formula": "Lu2(CN2)3", "space_group": "R32", "property": "spin–orbit splittings at the band edges", "method": {"name": "r²SCAN with spin–orbit coupling", "program": "dft", "known_error": "In our tests on 11 semiconductors with no atom heavier than tellurium, r²SCAN's split-off energies were typically 5% under the measured ones (in Carrier and Wei, arXiv:cond-mat/0403409), while its gaps are usually too narrow, and its spin splittings have had only one test against measurement (Sakano et al., arXiv:1205.3005)."}, "notes": ["The bands, and so the gap, were made self-consistent with spin–orbit coupling, with no atom moved.", "Coordinates of k are in the reciprocal axes of the conventional cell.", "The remaining notes are on the crystal's structure and ground state.", "A real form can lie above another if it is made at high pressure or temperature. DFT can also misrank two forms, as r²SCAN puts rutile above anatase, and hcp Co above bcc.", "The gap in r²SCAN is typically 20 to 30% too narrow, by our tests."], "structure": {"cell": {"a": 6.223, "c": 14.921}, "sites": [["Lu", "6c", 0, 0, 0.173], ["C", "9d", 0.2865, 0, 0], ["N", "18f", 0.0059, 0.4287, 0.5915]], "relaxed_in": "r²SCAN", "starting_structure": "a calculated one from the Materials Project"}, "values": {"r²SCAN_gap_without_the_coupling_eV": 4.05, "r²SCAN_gap_with_the_coupling_eV": 4.02, "valence_top_at": "near k = (0, 0, 0.31)", "conduction_bottom_at": "near k = (0.25, 0, 0.25)", "valence_spin_splitting_meV": 6, "conduction_spin_splitting_meV": 39}, "ground_state": {"method": "r²SCAN", "program": "dft", "energy_above_hull_meV_per_atom": 47, "magnetic_order": "none"}, "notes_on_the_results": {"notes": ["Without the coupling, neither edge is a threefold level that lies clear of the other bands, so no split-off energy is given.", "Spins at the valence edge: the band's two branches lie 5.6 meV apart. The edge lies 0.132 Å⁻¹ from Γ, where time reversal makes them meet, and 119 meV higher than the band there. That is more than the splitting, so the edge has been moved by something else, and no linear coefficient describes it.", "Spins at the conduction edge: the band's two branches lie 39 meV apart. The edge is a valley away from the k-points at which time reversal makes them meet, so it has no linear coefficient. Of such points the band comes nearest to the edge at the zone-boundary point k = (0.5, 0, 0.5), 20 meV higher, near which its branches part by 2αk, with α of 0.08 eV Å roughly along [0 0 1] and under 0.05 across it.", "The remaining notes are on the crystal's structure and ground state.", "The crystal lies 47 meV per atom above another structure of this formula, a measured one (COD 4306067) in space group R-3c."]}, "run_times": {"this_property": ["r²SCAN+SOC single point with band energies (11 atoms, 4×4×4 k-mesh, with a search for the band edges over many further k-points): 16 s on 16 vCPUs (AMD EPYC)."]}}